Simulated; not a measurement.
{"formula": "TiMn3Ga2C2", "space_group": "P3m1", "property": "Bader charges", "method": {"name": "r²SCAN, with Bader's analysis of the density", "program": "our DFT code", "known_error": "In our tests on over 100 crystals, our DFT code's and VASP's mean charges of an element differed by 0.01 e in the median, and by about 0.3 e at most, in perchlorates, where our DFT code's match a calculation with all the electrons."}, "notes": ["Sites are numbered by element in the order of the structure's list, and are given only where an element's atoms differ by 0.05 e or more.", "A Bader charge is not an oxidation state: in a salt it's usually smaller, and in an alloy it also counts how the atoms share the space.", "Our own script averages the atoms' charges, and gives any maximum of the density on a bond between two like atoms of a non-metal or metalloid to those atoms.", "Electrons between the atoms, as in an electride, count as an atom's unless the density has a maximum there.", "The remaining notes are on the crystal's structure and ground state.", "r²SCAN can give a metal moments that are too large, or that the real one lacks, and can choose the wrong order."], "structure": {"cell": {"a": 2.932, "c": 12.696}, "sites": [["Ti", "1a", 0, 0, 0], ["Mn", "1a", 0, 0, 0.3339], ["Mn", "1b", "1/3", "2/3", 0.4995], ["Mn", "1b", "1/3", "2/3", 0.8242], ["Ga", "1a", 0, 0, 0.6619], ["Ga", "1b", "1/3", "2/3", 0.1713], ["C", "1c", "2/3", "1/3", 0.4167], ["C", "1c", "2/3", "1/3", 0.8998]], "relaxed_in": "r²SCAN", "starting_structure": "a calculated one from the Open Quantum Materials Database"}, "values": {"mean_charges_e": {"Ti": 1.41, "Mn": 0.84, "Ga": -0.46, "C": -1.51}, "charges_of_unlike_sites_e": {"Ga1": -0.29, "Ga2": -0.63, "C1": -1.38, "C2": -1.63}, "mean_basin_volumes_Å3": {"Ti": 9.6, "Mn": 9.9, "Ga": 17.5, "C": 10.1}}, "ground_state": {"method": "r²SCAN", "program": "our DFT code", "energy_above_hull_meV_per_atom": 78, "magnetic_order": "ferrimagnetic"}, "run_times": {"this_property": ["Our DFT code, r²SCAN single point with Bader charges (8 atoms, 1,156 k-points, spin-polarised): 29 s on 16 vCPUs (AMD EPYC)."]}}